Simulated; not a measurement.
{"formula": "SnGeS2", "space_group": "P2_1/m", "property": "one free layer's structure and bands, and the energy to peel it off the crystal", "method": {"name": "r²SCAN+rVV10, with HSE06 for the gap that is marked so", "program": "dft", "known_error": "In our tests its exfoliation energies lay within the wide scatter of measurements for three crystals and 35% under the one measurement for a fourth, the gaps of 11 monolayers were on average a fifth narrower than tunnelling spectra give on a substrate (which itself narrows them), and the ionisation energies of three dichalcogenides were within 0.15 eV of the usual values on a substrate, so that with the narrow gaps their affinities came out 0.4 to 0.6 eV too large, while wide-gap BN's ionisation energy was 1.5 eV too small. Those tests were all without HSE06."}, "notes": ["X lies along the layer's a, and Y along its b.", "The layer is polar, so its ionisation energies and affinities are for its lower face and then its upper one, by the heights in its structure.", "The layer's other figures leave out spin–orbit coupling.", "The layer was relaxed with about 14 Å of vacuum between its images, keeping its symmetry, and wasn't tested for distortions or unstable vibrations. Its cell is converged to about 0.3% by its stress, with any steps made between relaxations in fixed cells.", "The space group and the ground state are the bulk crystal's, as are the sizes of the errors in the later notes, though their warnings about the method hold for the layer too."], "caution": "Some of these results are doubtful; see the notes after them.", "structure": {"free_layer": {"layer_group_in_its_standard_setting": "pm11", "cell": {"a": 3.729, "b": 4.524, "gamma": 90.0}, "columns": ["element", "x", "y", "height_Å"], "atoms": [["Sn", 0.0, 0.1952, 1.39], ["Ge", 0.5, 0.6821, -1.39], ["S", 0.0, 0.3321, -1.113], ["S", 0.5, 0.8042, 0.937]], "relaxed_in": "r²SCAN+rVV10"}, "bulk_crystal": {"cell": {"a": 4.435, "b": 3.782, "c": 10.923, "beta": 90.21}, "sites": [["Sn", "2e", 0.1211, 0.25, 0.1258], ["Ge", "2e", 0.3606, 0.25, 0.6179], ["S", "2e", -0.0091, 0.25, 0.3589], ["S", "2e", 0.4813, 0.25, 0.8371]], "relaxed_in": "r²SCAN+rVV10", "starting_structure": "a calculated one from the Open Quantum Materials Database"}}, "values": {"exfoliation_energy_meV_per_Å2": 30.2, "exfoliation_energy_meV_per_atom": 127, "layer_band_gap_eV": 1.7, "layer_gap_is_direct": false, "layer_least_direct_gap_eV": 1.95, "layer_valence_top_at": "Γ", "layer_conduction_bottom_at": "X", "layer_band_gap_hse06_eV": 2.06, "layer_band_gap_with_spin_orbit_eV": 1.68, "layer_ionisation_energy_eV": [5.39, 4.96], "layer_electron_affinity_eV": [3.7, 3.26], "layer_step_in_vacuum_level_eV": 0.43, "layer_magnetic_order": "none", "layer_thickness_between_outermost_nuclei_Å": 2.78, "layer_strain_when_freed_percent": {"least": -1.4, "greatest": 2.0}, "layer_spacing_in_the_crystal_Å": 5.46, "shortest_contact_between_layers_Å": 3.26}, "ground_state": {"method": "r²SCAN+rVV10", "program": "dft", "energy_above_hull_meV_per_atom": 30, "magnetic_order": "none"}, "notes_on_the_results": {"notes": ["Where the edges lie is less sure than the gap, since other valleys may come close.", "In HSE06, by the DFT code, at the same positions and without spin–orbit coupling or a dipole correction, the layer's gap is 2.06 eV, indirect by 0.34 eV. The crystal's gap in HSE06 is 1.15 eV.", "In the DFT code's r²SCAN+rVV10, with no dipole correction, the layer's gap is 1.68 eV with spin–orbit coupling and 1.70 eV without.", "The shortest contact between the crystal's layers is Ge–S, which may be partly a chemical bond, unlike those in the van der Waals crystals of our tests.", "The remaining notes are on the crystal's structure and ground state.", "Another structure of this formula, one from OQMD in space group Pmc2_1, lies 10 meV per atom below the crystal.", "At its size, the gap in r²SCAN+rVV10 is typically 20 to 40% too narrow, by our tests, and can be under half the real one."]}, "run_times": {"this_property": ["r²SCAN+rVV10 single point, 10 runs: from 8 s (4 atoms, 30 k-points, cell with vacuum) to 21 s (8 atoms, 224 k-points) on 4 vCPUs (AMD EPYC), summing to 2.2 min.", "r²SCAN+rVV10 single point, 2 runs (8 atoms, 224 k-points): 8 s each on 16 vCPUs (AMD EPYC).", "r²SCAN+rVV10 relaxation in a fixed cell, 4 runs (4 atoms, 56 k-points, cell with vacuum): from 12 s (5 steps) to 14 s (6 steps) on 4 vCPUs (AMD EPYC), summing to 52 s.", "r²SCAN+rVV10 single point with band energies, 4 runs (4 atoms, 30 k-points, cell with vacuum): from 13 s to 15 s (both of those: bands at 35 k-points) on 4 vCPUs (AMD EPYC), summing to 58 s.", "HSE06 single point with band energies, 2 runs (bands at 2 k-points): 15 s (4 atoms, 36 k-points) and 23 s (8 atoms, 96 k-points) on 16 vCPUs (AMD EPYC).", "r²SCAN+rVV10+SOC single point with band energies (4 atoms, 24 k-points, bands at 13 k-points, cell with vacuum): 12 s on 16 vCPUs (AMD EPYC).", "Together these used 34 vCPU-minutes."]}}